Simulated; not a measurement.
{"formula": "Pb(SCN)Cl", "space_group": "Pnma", "property": "Bader charges", "method": {"name": "r²SCAN, with Bader's analysis of the density", "program": "our DFT code", "known_error": "In our tests on over 100 crystals, our DFT code's and VASP's mean charges of an element differed by 0.01 e in the median, and by about 0.3 e at most, in perchlorates, where our DFT code's match a calculation with all the electrons."}, "notes": ["A Bader charge is not an oxidation state: in a salt it's usually smaller, and in an alloy it also counts how the atoms share the space.", "Our own script averages the atoms' charges, and gives any maximum of the density on a bond between two like atoms of a non-metal or metalloid to those atoms.", "The values leave out spin–orbit coupling.", "The remaining notes are on the crystal's structure and ground state.", "Without spin–orbit coupling, the gap in r²SCAN of a halide of Tl or Pb is typically about 10% too narrow.", "With spin–orbit coupling a gap in r²SCAN is usually too narrow, so it needn't be nearer the real one than the gap without."], "values": {"mean_charges_e": {"Pb": 1.36, "C": 0.56, "N": -1.41, "S": 0.16, "Cl": -0.67}, "mean_basin_volumes_Å3": {"Pb": 23.0, "C": 10.9, "N": 18.3, "S": 25.2, "Cl": 28.1}}, "structure": {"cell": {"a": 10.133, "b": 4.225, "c": 9.853}, "sites": [["Pb", "4c", 0.1957, 0.25, 0.0728], ["C", "4c", 0.0193, 0.25, 0.6405], ["N", "4c", 0.1295, 0.25, 0.6032], ["S", "4c", 0.3659, 0.25, 0.8092], ["Cl", "4c", 0.4026, 0.25, 0.3978]], "relaxed_in": "r²SCAN", "starting_structure": "a measured one from the Crystallography Open Database"}, "ground_state": {"method": "r²SCAN", "program": "our DFT code", "energy_above_hull_meV_per_atom": 174, "magnetic_order": "none"}, "run_times": {"this_property": ["Our DFT code, r²SCAN single point with Bader charges (20 atoms, 90 k-points): 29 s on 4 vCPUs (AMD EPYC)."]}}